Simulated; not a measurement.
{"formula": "GdAl", "space_group": "Pbcm", "property": "electric field gradients and quadrupole couplings", "method": {"name": "r²SCAN", "program": "dft", "known_error": "In our tests on 74 crystals, none a known magnet or with a U, 83 quadrupole couplings lay typically 10% from the measured ones, but small ones can be far off, and in four salts with nearly degenerate d orbitals Fe's Mössbauer splittings were mostly 1.6 to 3 times too large."}, "notes": ["The gradients are for atoms at rest. Vzz is the tensor's principal value of largest size. A coupling is the size of eQVzz/h, for the isotope's tabulated quadrupole moment Q (Stone, IAEA, INDC(NDS)-0833, 2021). A site's number counts its element's sites in the structure's order.", "Spin–orbit coupling is left out, which can move the gradients at and beside Gd. In our tests it moved some heavy elements' by next to nothing, and Bi's in Bi₂Se₃ by over half.", "The gradient at Gd1 and Gd2 is less sure than the known error says: in our tests on three metals, Gd's was 0.4 to 1.6 times the measured one.", "The gradients are those of the magnetic state, whose order, uneven filling of the orbitals or slight distortion can give a site a gradient or an asymmetry that the structure's symmetry forbids. Where it makes a site's atoms differ, the largest is given. An NQR line leaves out the hyperfine field of that order, which would split it.", "The remaining notes are on the crystal's structure and ground state.", "r²SCAN can choose the wrong magnetic order in a metal."], "caution": "Some of these results are doubtful; see the notes after them.", "structure": {"cell": {"a": 5.93, "b": 11.573, "c": 5.637}, "sites": [["Gd", "4d", 0.1087, 0.1672, 0.25], ["Gd", "4d", 0.3442, 0.4811, 0.25], ["Al", "4c", 0.5873, 0.25, 0], ["Al", "4d", 0.1557, 0.9002, 0.25]], "relaxed_in": "r²SCAN", "starting_structure": "a calculated one from the Open Quantum Materials Database"}, "values": {"sites": {"Gd1": {"Vzz_1e21_V_per_m2": -7.69, "asymmetry": 0.29, "isotope": "155Gd", "quadrupole_coupling_size_MHz": 236, "highest_NQR_line_MHz": 120}, "Gd2": {"Vzz_1e21_V_per_m2": -5.62, "asymmetry": 0.43, "isotope": "155Gd", "quadrupole_coupling_size_MHz": 173, "highest_NQR_line_MHz": 88.9}, "Al1": {"Vzz_1e21_V_per_m2": 1.17, "asymmetry": 0.17, "Vzz_axis": "at 71° to its shortest bond (to Al)", "isotope": "27Al", "quadrupole_coupling_size_MHz": 4.14, "highest_NQR_line_MHz": 1.23}, "Al2": {"Vzz_1e21_V_per_m2": -1.55, "asymmetry": 0.12, "Vzz_axis": "at 85° to its shortest bond (to Al)", "isotope": "27Al", "quadrupole_coupling_size_MHz": 5.5, "highest_NQR_line_MHz": 1.65}}}, "ground_state": {"method": "r²SCAN", "program": "dft", "energy_above_hull_meV_per_atom": 26, "magnetic_order": "ferromagnetic", "kind_of_order_is_decided_in_this_method": false}, "notes_on_the_results": {"notes": ["By Löwdin's projections, Al1's p orbital along the axis of Vzz holds 0.71 electrons, and the two across it 0.81 each on average; Al2's p orbital along the axis of Vzz holds 0.89 electrons, and the two across it 0.77 each on average. These counts move charge from anions to cations, so they compare only between sites with like neighbours, and to about 0.03 electron. In our tests an imbalance of under 0.2 electron followed the gradient poorly.", "At Gd1 and Gd2, a coarser mesh of k-points may change the gradient by up to a quarter, or by 0.04 × 10²¹ V/m² where it is small.", "The remaining notes are on the crystal's structure and ground state.", "The magnetic order is undecided, since the lowest states are too close to rank with confidence."]}, "run_times": {"this_property": ["r²SCAN single point with electric field gradients, 2 runs (16 atoms, spin-polarised): 50 s (216 k-points) and 1.7 min (504 k-points) on 16 vCPUs (AMD EPYC).", "r²SCAN single point (16 atoms, 216 k-points, spin-polarised): 64 s on 16 vCPUs (AMD EPYC).", "Together these used 58 vCPU-minutes."]}}